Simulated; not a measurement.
{"formula": "Th(SO4)(OH)2", "space_group": "Pnma", "property": "lattice thermal conductivity", "of": {"temperature_K": 600}, "method": {"name": "the phonons' Boltzmann equation with three-phonon, four-phonon and isotope scattering, and wave-like tunnelling between branches, on forces from r²SCAN", "program": "The DFT code, phono3py 4.13 and FourPhonon 1.3, with our own scripts for the force constants", "known_error": "In our tests near 300 K, some in PBEsol, crystals that were too anharmonic for this method or had imaginary modes came out at 0.3 to 4 times the measured value."}, "notes": ["An element's sites are numbered in the order in which the structure lists them.", "Wavevectors q are in the reciprocal axes of the conventional cell.", "The vibrations are calculated without spin–orbit coupling, which can shift them with such heavy atoms.", "The remaining notes are on the crystal's structure and ground state.", "The gap in r²SCAN is typically 20 to 30% too narrow, by our tests."], "caution": "Some of these results are doubtful; see the notes after them.", "values": {"conductivity_W_per_m_K": null}, "structure": {"cell": {"a": 11.752, "b": 6.065, "c": 7.11}, "sites": [["Th", "4c", 0.0633, 0.25, 0.1484], ["H", "8d", 0.1603, -0.0178, 0.8338], ["S", "4c", 0.3609, 0.25, 0.948], ["O", "4c", 0.272, 0.25, 0.0956], ["O", "4c", 0.4735, 0.25, 0.0375], ["O", "8d", 0.0881, 0.5023, 0.8979], ["O", "8d", 0.1539, 0.5516, 0.3297]], "relaxed_in": "r²SCAN", "starting_structure": "a measured one from the Crystallography Open Database"}, "ground_state": {"method": "r²SCAN", "program": "dft", "energy_above_hull_meV_per_atom": 0, "magnetic_order": "none"}, "notes_on_the_results": {"notes": ["The conductivity isn't settled, since the calculation gives its phonons a mean width of 41.0% of their frequencies, counting none as over 100%, which is too wide for the method, whose limit is 8%. That width may be the method's error, since the crystal has stiff bonds, with phonons up to 3739 cm⁻¹, and where such bonds swing, as in a molecular ion, this method can overstate four-phonon scattering. Without four-phonon scattering, whose calculated rates are unsure once they are so high, the mean width would be 4.5%. The fitted force constants give no imaginary phonon.", "The solution itself came to 1.21 W/(m K), as a mean over directions. That and the figures below may be far off, and count as no values. In our tests, crystals that were too anharmonic mostly came out at 0.4 to 0.9 times their measured conductivities, but CuI at 4 times. The force constants were fitted to the forces in 36 randomly displaced supercells, with Born charges found by perturbation theory with r²SCAN.", "By direction, the solution came to 1.42 W/(m K) along a, 1.12 along b and 1.08 along c.", "The heat capacity is 2.67 MJ/(m³ K). In displacements as large as classical thermal motion's, the cubic forces are 21% of the harmonic ones. The strongest bonds set that figure, which says little of a loosely held atom. Over all the modes, most of which carry little heat, the phonons' widths are on average 41.0% of their frequencies, and would be 4.5% without four-phonon scattering. Four-phonon collisions make 58% of the scattering of those that carry the heat.", "Half of the heat is carried by phonons below 45 cm⁻¹, and nine tenths below 231, in a spectrum that reaches 3739 and whose widest gap runs from 1221 to 3715. Half is carried by free paths of over 2.5 nm, in modes that hold 0.68% of the heat capacity. Half is carried by phonons that are faster than 2.1 km/s, and half by those that live longer than 1.2 ps. These medians follow whichever modes still carry the heat, so more scattering can raise them.", "By frequency, in steps of 50 cm⁻¹ from zero, the shares of the heat are 58, 20, 6, 4, 3, 0, 2 and 3%, with 4% above 400. By branch, counted from the lowest at each wavevector, the first 6 carry 20, 30, 8, 8, 2 and 2%, and the other 114 together 29%.", "These are the 8 modes with the largest shares of the heat on this mesh of 105 wavevectors, each with its number of equivalent wavevectors, its frequency, speed and lifetime, and their joint share: branch 1 at q = (0, 0, 1/5), ×2, 25 cm⁻¹, 2.5 km/s, 9.1 ps, 7.7%; branch 2 at q = (1/3, 0, 0), ×2, 26 cm⁻¹, 2.6 km/s, 7.2 ps, 6.9%; branch 2 at q = (1/3, 1/7, 1/5), ×8, 37 cm⁻¹, 2.3 km/s, 3.0 ps, 6.2%; branch 2 at q = (0, 1/7, 0), ×2, 23 cm⁻¹, 3.0 km/s, 3.9 ps, 3.5%; branch 3 at q = (0, 0, 1/5), ×2, 38 cm⁻¹, 3.7 km/s, 1.8 ps, 3.4%; branch 4 at q = (0, 1/7, 1/5), ×4, 54 cm⁻¹, 3.4 km/s, 1.2 ps, 3.0%; branch 2 at q = (0, 1/7, 1/5), ×4, 27 cm⁻¹, 1.9 km/s, 3.4 ps, 2.6%; branch 2 at q = (1/3, 1/7, 0), ×4, 33 cm⁻¹, 2.3 km/s, 1.8 ps, 2.1%. The modes nearest Γ also stand for the longer waves that the mesh misses, so their shares, and those of the lowest frequencies, depend on the mesh. The four-phonon rates are sampled at random, so the lifetime and share of a mode that is scattered mostly that way can be far off.", "It would be 56% higher without four-phonon scattering, the same with one isotope of each element, and the same by relaxation times. Tunnelling between modes gives 81% of it, or 0.98 W/(m K), which is left out of the shares of the heat above. Our own correction for the longest sound waves, which phono3py's mesh samples poorly, gives 4% of the conductivity. In grains of 100 nm, whose walls scatter every phonon, it is 1.19 W/(m K), or 98% as much. That includes 0.98 W/(m K) of tunnelling, which was calculated again with the walls' scattering added to the modes' widths. Of the heat in those grains, tunnelling aside, half is carried below 45 cm⁻¹ and nine tenths below 337, and the lowest three branches carry 56%. With tunnelling, the conductivity within such a grain is 1.40 W/(m K) along a, 1.12 along b and 1.06 along c. Tunnelling isn't calculated again for the mean values without four-phonon scattering and with one isotope of each element, but is held at 0.98 W/(m K).", "By the fitted force constants, the lowest optical mode at Γ is 35 cm⁻¹, with 58% of its kinetic energy on O (42% on O4) and 33% on Th; and the lowest mode of the waves that double the cell, at q = (1/2, 0, 0), is 28 cm⁻¹, moving the atoms mostly along b, with 58% of its kinetic energy on Th and 32% on O (18% on O4). Under 40 cm⁻¹ the fit can be off by tens of cm⁻¹, and can hide a weak instability. A mode can be low because its atoms are heavy, so these shares needn't show which atom is held most loosely.", "At 600 K its phonons are strongly damped. Heat then also shifts their frequencies, which is left out, and can change the value by a third or more. The widths and the four-phonon share may be too high, and the conductivity too low, since the crystal has stiff bonds, with phonons up to 3739 cm⁻¹, and where such bonds swing, as in a molecular ion, this method can overstate four-phonon scattering. Hydrogen's zero-point motion is large, and its effect on the force constants is left out. In our test, r²SCAN gave LiH 1.5 times its measured conductivity, and NaH 3 times a pressed pellet's.", "A separate calculation of its harmonic spectrum, by frozen waves, found no imaginary mode at its own wavevectors."]}, "run_times": {"this_property": ["Drawing of randomly displaced supercells: 3 s on 4 vCPUs (AMD EPYC).", "r²SCAN single point, 40 runs: from 10 s (120 atoms, 2 k-points) to 53 s (200 atoms, 6 k-points) on 16 vCPUs, summing to 14 min.", "r²SCAN DFPT permittivity and Born charges with their ground state (40 atoms, 16 k-points, further k-points of its own for the field's response): 20 s on 16 vCPUs (AMD EPYC).", "phono3py and FourPhonon, phonon Boltzmann transport with three-phonon scattering and randomly sampled four-phonon processes, after a fit of force constants to given forces (40 atoms, 105 three-phonon q-points): 7.2 min on 16 vCPUs (AMD EPYC).", "Together these used 5.8 vCPU-hours."]}}